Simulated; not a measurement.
{"formula": "WSi2", "space_group": "P6_222", "property": "point defect", "of": {"defect": "Ga on Si's site"}, "method": {"name": "DD-RSH-CAM supercell at one k-point, with the atoms held where r²SCAN left them after a search in PBEsol, and corrected for its size", "program": "VASP 6.6.1, with our DFT code for the band gap and the permittivities, and pydefect 0.10.1 for the correction", "known_error": "Four deep acceptors' levels were 0.4 to 1.2 eV deeper than measured."}, "notes": ["Charges from +1 to −1 were calculated, in a supercell of 72 atoms whose images lie 10.3 Å apart. There, at one mean-value k-point, away from Γ, VASP relaxed six defect structures with PBEsol, and then, with r²SCAN, the best at each charge that the defect held. A relaxation stops, often at its first step in the second functional, once it is predicted to gain under 4 meV more in the first or 8 meV in the second, and that gain is counted. One that runs out of steps may have up to 50 meV left. The size correction (after Kumagai and Oba) uses a static permittivity of 48 to 52 by axis.", "Only the nearest neighbours are listed, so longer bonds may be left out.", "A shallow level's depth isn't the hybrid's own, since the model takes its mass and permittivity from the study in r²SCAN.", "The remaining notes are on the crystal's structure and ground state.", "A real form can lie above another if it is made at high pressure or temperature. DFT can also misrank two forms, as r²SCAN puts rutile above anatase, and hcp Co above bcc.", "In an intermetallic compound, boride, carbide or silicide of a transition metal, the gap in r²SCAN can be too wide as well as too narrow."], "caution": "Some of these results are doubtful; see the notes after them.", "values": {"host_band_gap_eV": 0.26, "stable_charges": [0, -1], "transition_levels": [{"charges": "0/-1", "above_valence_band_eV": 0.0, "below_conduction_band_eV": 0.26, "kind": "shallow acceptor"}]}, "structure": {"cell": {"a": 4.58, "c": 6.609}, "sites": [["W", "3c", 0.5, 0, 0], ["Si", "6i", 0.1636, 0.3272, 0]], "relaxed_in": "r²SCAN", "starting_structure": "a calculated one from the Materials Project"}, "ground_state": {"method": "r²SCAN", "program": "our DFT code", "energy_above_hull_meV_per_atom": 72, "magnetic_order": "none"}, "notes_on_the_results": {"notes": ["VASP then ran DD-RSH-CAM on two of the defect's structures and on the perfect cell, with the atoms held. Those are the states that were stable in r²SCAN or might become so, and the hybrid hasn't tested any other charge. The valence-band top is the perfect cell's highest level, moved by r²SCAN's step from its k-point to the true top, and the gap of 0.3 eV is DD-RSH-CAM's by our DFT code. These values leave out spin–orbit coupling, which narrows the ground state's gap by 0.02 eV. DD-RSH-CAM's share of exact exchange falls from 100% at short range to 4% at long range, which is the inverse of the crystal's electronic permittivity, and is half way between at 0.3 Å. Where a band edge is made of d levels whose shell isn't full, DD-RSH-CAM's gap can be far too wide: by 1 to 3 eV in the monoxides from MnO to NiO (Liu et al., 2020, J. Phys.: Condens. Matter 32, 015502). In our tests it is 0.7 eV too wide in TiO₂, whose shell is empty, and in LiCoO₂, whose cobalt has no moment, it is 6.5 eV where HSE06 gives 4.2.", "As the Fermi level rises through the gap, the defect's charge goes from 0 to −1. (0/−1) is shallow: no deeper state of its hole was found, and a hydrogen-like model with a calculated band mass of 0.47 free-electron masses binds it by under 0.01 eV. No positive state was found to be stable in the gap.", "Counting from the valence-band top, the study from r²SCAN's energies, in HSE06's gap of 0.4 eV, has (0/−1) shallow, under 0.01 eV from the valence-band top by a hydrogen-like model.", "At a charge of −1, it has 5 Si at 2.56 to 2.68 Å and 5 W at 2.61 to 2.72 Å, where Si had 5 Si at 2.56 to 2.67 Å and 5 W at 2.58 to 2.67 Å.", "In DD-RSH-CAM some of the charge is in a band at a charge of 0, so that state is left out.", "These further numbers aren't settled. A state at a charge of 0 isn't counted, since some of the charge is in a band. If it is counted, then by DD-RSH-CAM's own states, at 0 and −1, (0/−1) lies 0.20 eV inside the valence band. The energy of so spread a hole depends on the cell. At its one k-point, the perfect crystal's highest filled level lies 0.35 eV below the valence-band top, and the hole gains up to 0.08 eV by exchange with itself.", "The remaining notes are on the crystal's structure and ground state.", "The crystal lies 72 meV per atom above another structure of this formula, a measured one (COD 1532195) in space group I4/mmm."]}, "run_times": {"this_property": ["Our DFT code, r²SCAN DFPT permittivity and Born charges with their ground state (9 atoms, 245 k-points, 700-point k-mesh for the density and further k-points of its own for the field's response): 15 s on 16 vCPUs (AMD EPYC).", "Our DFT code, RPA@r²SCAN dielectric matrix at one q-point with its ground state (9 atoms, 2×2×2 k-mesh, 1,077 empty bands, 150 eV screening cutoff): 11 s on 16 vCPUs (AMD EPYC).", "Our DFT code, DD-RSH-CAM single point (9 atoms, 144 k-points): 18 s on 16 vCPUs (AMD EPYC).", "Our DFT code, DD-RSH-CAM's screened stand-in single point with band energies, 2 runs (9 atoms, 144 k-points): 33 s (bands at 3 k-points) and 51 s (bands at 5 k-points) on 16 vCPUs (AMD EPYC).", "Our DFT code, r²SCAN single point (9 atoms, 100 k-points): 5 s on 4 vCPUs (AMD EPYC).", "Our DFT code, HSE06 single point with band energies (9 atoms, 144 k-points, bands at 3 k-points): 39 s on 16 vCPUs (AMD EPYC).", "Our DFT code, r²SCAN single point with band energies (9 atoms, 245 k-points, bands at 4 k-points): 7 s on 4 vCPUs (AMD EPYC).", "Our DFT code, r²SCAN DFPT Γ-point phonons, permittivity and Born charges with their ground state (9 atoms, 245 k-points, 700-point k-mesh for the density and further k-points of its own for the field's response): 25 s on 16 vCPUs (AMD EPYC).", "pydefect, finite-size charge corrections, 6 runs: 2 s each on 4 vCPUs (Intel Xeon), summing to 12 s.", "Its runs, timed or not, include those on the perfect crystal, and the semilocal search for the defect's structures."]}}